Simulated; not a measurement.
{"formula": "Y3Sc2Ge3", "space_group": "P6_3/mcm", "property": "relaxed structure and formation energy", "method": {"name": "r²SCAN", "program": "dft", "known_error": "On alloys and other crystals with few anions or none in our tests, it missed measured formation enthalpies by 0.05 eV per atom and volumes by 1.5% on average. Its competing phases and elements may have used any of our builds. Put on one zero, their energies agreed within 0.13 meV per atom in nine of ten, but about one magnetic run in fifty ended in another state."}, "notes": ["A learned potential took the relaxation's first steps, and DFT finished it. No distortion of lower symmetry was looked for, except any that an order of spins or orbitals brings, so the crystal may be unstable against one.", "The hull is built from a list of measured and predicted phases of these elements, in the same method. Most of those were relaxed by a learned potential and then loosely by DFT, which in a few left the potential's cell as it was.", "In our tests the cohesive energies of 22 transition metals missed by 0.4 eV per atom on average, and a compound carries its elements' errors in proportion.", "The states at the Fermi level are averaged over about 0.1 eV.", "The formation energy is relative to hcp Y (ferromagnetic in r²SCAN, unlike the real metal; the moments lower that metal by about 40 meV per Y atom), hcp Sc (ferromagnetic in r²SCAN, unlike the real metal; the moments lower that metal by about 40 meV per Sc atom) and diamond Ge.", "Our list of phases has no other structure of this formula, so none was compared."], "caution": "Some of these results are doubtful; see the notes after them.", "values": {"formation_energy_eV_per_atom": -0.922, "energy_above_hull_meV_per_atom": 2, "cohesive_energy_eV_per_atom": 4.93, "band_gap_eV": 0.0, "states_at_fermi_level_per_eV_per_atom": 0.48, "unenhanced_sommerfeld_coefficient_mJ_per_K2_per_mol_of_atoms": 1.13, "density_g_per_cm3": 5.19, "volume_Å3_per_atom": 22.98, "magnetic_order": "ferromagnetic", "kind_of_order_is_decided_in_this_method": false, "net_moment_μB_per_formula_unit": 0.7, "dimensions_of_bonding": 3, "is_polar": false, "nearest_neighbours_Å": {"Y–Ge": 2.89, "Sc–Ge": 2.98}, "neighbours": {"Y": "5 Ge (2 at 2.89, 1 at 2.97 and 2 at 3.31 Å), 4 Sc at 3.55 Å and 6 Y (2 at 3.56 and 4 at 3.68 Å)", "Sc": "6 Ge at 2.98 Å, 2 Sc at 3.06 Å and 6 Y at 3.55 Å", "Ge": "5 Y (2 at 2.89, 1 at 2.97 and 2 at 3.31 Å) and 4 Sc at 2.98 Å"}, "shortest_distances_of_other_pairs_Å": {"Ge–Ge": 3.51}, "lowest_mixture_of_other_formulas": [{"formula": "Y5Ge3", "space_group": "P6_3/mcm", "share_of_atoms": 0.6, "formation_energy_eV_per_atom": -0.927, "structure_is_from": "the Materials Project"}, {"formula": "Sc5Ge3", "space_group": "P6_3/mcm", "share_of_atoms": 0.4, "formation_energy_eV_per_atom": -0.919, "structure_is_from": "the Materials Project"}], "energy_above_that_mixture_meV_per_atom": 2}, "structure": {"cell": {"a": 8.33, "c": 6.119}, "sites": [["Y", "6g", 0.2465, 0, 0.25], ["Sc", "4d", "1/3", "2/3", 0], ["Ge", "6g", 0.603, 0, 0.25]], "relaxed_in": "r²SCAN", "before_relaxation": {"source": "a calculated one, made by putting other elements into a structure from the Materials Project or the Crystallography Open Database and relaxing it with the learned potential PET-OMat", "space_group": "P6_3/mcm", "cell": {"a": 8.367, "c": 6.1}, "sites": [["Y", "6g", 0.2471, 0, 0.25], ["Sc", "4d", "1/3", "2/3", 0], ["Ge", "6g", 0.6032, 0, 0.25]]}}, "notes_on_the_results": {"notes": ["The relaxed crystal is itself among the listed phases, one built by analogy with a form of Y₃Sc₂Pb₃.", "The magnetic order is undecided, since the lowest states are too close to rank with confidence. DFT often gives a metal weak moments that the real one lacks, so this one's may not be real."]}, "run_times": {"relaxation_and_ground_state": ["The learned potential PET-MAD, first guess at the structure, which DFT may not use (16 atoms): 8 s on 4 vCPUs (Intel Xeon).", "r²SCAN single point, 3 runs (16 atoms): from 17 s (36 k-points, spin-polarised) to 61 s (288 k-points, spin-polarised) on 4 vCPUs, summing to 2.0 min.", "r²SCAN relaxation (16 atoms, 150 k-points, spin-polarised, 5 steps): 62 s on 4 vCPUs (AMD EPYC 9R45).", "r²SCAN single point (16 atoms, 175 k-points, light settings): 16 s on 4 vCPUs (AMD EPYC).", "r²SCAN single point, 17 runs (spin-polarised, light settings): from 9 s (16 atoms, 175 k-points) to 8.2 min (32 atoms, 144 k-points) on 16 vCPUs (AMD EPYC), summing to 39 min.", "r²SCAN single point with band energies (16 atoms, 288 k-points, bands at 78 k-points, spin-polarised): 93 s on 4 vCPUs (AMD EPYC 9R45).", "Together these used 11 vCPU-hours."]}}